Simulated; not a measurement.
{"formula": "(H3O)2C2O2N8", "space_group": "C2/m", "property": "phonon spectrum", "method": {"name": "harmonic phonons by finite displacements in r²SCAN+rVV10", "program": "Our DFT code for the forces and phonopy 4.13 for the interpolation, with our own scripts for the force constants and sums", "known_error": "In our tests of r²SCAN, 11 of 136 crystals with a measured structure had an imaginary mode, and in 7 crystals whose lowest mode was at 20i to 73i cm⁻¹, VASP's lay within 9 cm⁻¹ of it."}, "notes": ["The force constants are from frozen waves at 6 distinct wavevectors, on a superlattice that is at least 9 Å across.", "The LO–TO splitting is from Born charges and ε∞ found by perturbation theory in our DFT code with r²SCAN.", "The optical frequencies at Γ are without the shift of the longitudinal modes.", "The zone's boundary is listed only where a wave doubles the cell.", "The low modes, which move whole molecules or free atoms against one another, weren't tested against measurement.", "The dispersion's lines are in the reciprocal axes of the conventional cell, and run from Γ up to the wave that doubles the primitive cell. A point with * is interpolated, which is least sure for the lowest branches, and can make a real mode imaginary. At ζ = 0 the longitudinal modes have their shift for that direction. On a superlattice under 10 Å across, a low mode with * can be off by half or more, as one was in our test of HfVGe.", "A negative frequency is an imaginary one.", "Wavevectors q are in the reciprocal axes of the conventional cell.", "The remaining notes are on the crystal's structure and ground state.", "In a crystal of molecules, the gap in r²SCAN+rVV10 was typically 35 to 45% narrower than by G₀W₀ in our tests."], "caution": "Some of these results are doubtful; see the notes after them.", "values": {"has_imaginary_modes": true, "most_imaginary_frequency_cm-1": -117, "most_imaginary_at": "q = (1, 0, 1/2)", "highest_frequency_cm-1": 3073, "optical_frequencies_at_gamma_cm-1": [-87, -58, 98, 141, 150, 163, 185, 199, 205, 243, 261, 297, 301, 343, 357, 429, 433, 551, 659, 668, 675, 691, 712, 712, 743, 768, 824, 921, 925, 929, 943, 1010, 1018, 1049, 1054, 1088, 1164, 1178, 1198, 1213, 1272, 1285, 1322, 1383, 1444, 1487, 1596, 1621, 1636, 1665, 1673, 2082, 2107, 2608, 2622, 2885, 2925], "highest_longitudinal_frequency_at_gamma_cm-1": 3073, "frequencies_at_zone_boundary_cm-1": {"q = (1, 0, 1/2)": [-117, -84, 90, 95, 111, 132, 140, 154, 165, 172, 175, 199, 250, 276, 278, 302, 346, 366, 425, 431, 568, 651, 652, 685, 698, 722, 727, 737, 771, 828, 919, 927, 930, 943, 1002, 1005, 1043, 1051, 1096, 1158, 1182, 1203, 1210, 1278, 1292, 1328, 1388, 1451, 1503, 1593, 1636, 1646, 1661, 1667, 2102, 2110, 2612, 2699, 2896, 2916], "q = (1, 0, 0)": [-115, -84, 49, 55, 90, 115, 144, 150, 152, 187, 192, 204, 243, 273, 298, 301, 339, 358, 430, 430, 553, 654, 669, 681, 710, 711, 723, 743, 770, 823, 920, 927, 929, 943, 1000, 1007, 1043, 1052, 1088, 1162, 1177, 1202, 1216, 1281, 1290, 1327, 1386, 1453, 1499, 1597, 1631, 1637, 1668, 1670, 2098, 2112, 2619, 2667, 2884, 2927], "q = (0, 0, 1/2)": [-91, -48, 32, 71, 87, 128, 144, 146, 149, 174, 188, 211, 252, 274, 294, 298, 361, 362, 434, 435, 571, 651, 662, 671, 684, 710, 726, 737, 770, 826, 918, 928, 928, 944, 1012, 1016, 1051, 1052, 1097, 1160, 1185, 1202, 1207, 1270, 1289, 1319, 1388, 1445, 1485, 1593, 1630, 1636, 1663, 1670, 2113, 2115, 2607, 2646, 2884, 3061], "q = (1/2, 1/2, 0)": [-66, -19, 87, 95, 101, 124, 132, 134, 165, 171, 192, 205, 241, 288, 298, 310, 364, 383, 426, 435, 535, 656, 665, 683, 696, 728, 737, 740, 776, 826, 921, 930, 936, 938, 1005, 1014, 1051, 1054, 1088, 1168, 1174, 1204, 1219, 1292, 1293, 1325, 1385, 1455, 1485, 1595, 1612, 1631, 1668, 1682, 2126, 2140, 2609, 2693, 2906, 2922], "q = (1/2, 1/2, 1/2)": [-49, -43, 86, 106, 112, 116, 131, 134, 159, 163, 188, 233, 259, 263, 292, 306, 363, 395, 430, 433, 554, 630, 674, 683, 707, 716, 718, 751, 777, 824, 923, 932, 936, 938, 1007, 1012, 1052, 1053, 1093, 1163, 1185, 1197, 1218, 1287, 1294, 1332, 1385, 1448, 1487, 1593, 1610, 1640, 1666, 1684, 2104, 2206, 2616, 2657, 2896, 2911]}, "dispersion_cm-1": {"(ζ, 0, 0)": {"ζ = 0": [-87, -58, 0, 0, 0, 98, 141, 150, 163, 185, 205, 213, 243, 274, 297, 343, 357, 377, 429, 433, 560, 659, 668, 675, 691, 712, 712, 743, 770, 824, 924, 925, 929, 943, 1010, 1018, 1049, 1054, 1088, 1164, 1178, 1198, 1221, 1285, 1295, 1322, 1386, 1476, 1487, 1596, 1622, 1636, 1665, 1673, 2107, 2144, 2608, 2740, 2885, 3009], "ζ = 1/2*": [-112, -80, 49, 93, 96, 134, 146, 155, 166, 185, 191, 203, 265, 299, 303, 312, 362, 384, 425, 434, 536, 650, 658, 682, 691, 713, 733, 739, 775, 828, 920, 931, 932, 944, 1002, 1010, 1050, 1053, 1087, 1168, 1174, 1203, 1219, 1291, 1295, 1324, 1386, 1459, 1486, 1597, 1611, 1633, 1669, 1683, 2104, 2148, 2602, 2708, 2887, 2969], "ζ = 3/4*": [-115, -83, 77, 78, 105, 115, 141, 144, 155, 186, 195, 206, 252, 291, 302, 302, 357, 360, 427, 432, 545, 651, 663, 681, 701, 719, 722, 744, 773, 825, 920, 930, 930, 943, 1000, 1007, 1046, 1052, 1088, 1165, 1176, 1203, 1217, 1287, 1291, 1326, 1386, 1453, 1494, 1597, 1621, 1634, 1669, 1678, 2091, 2138, 2612, 2681, 2885, 2940], "ζ = 1": [-115, -84, 49, 55, 90, 115, 144, 150, 152, 187, 192, 204, 243, 273, 298, 301, 339, 358, 430, 430, 553, 654, 669, 681, 710, 711, 723, 743, 770, 823, 920, 927, 929, 943, 1000, 1007, 1043, 1052, 1088, 1162, 1177, 1202, 1216, 1281, 1290, 1327, 1386, 1453, 1499, 1597, 1631, 1637, 1668, 1670, 2098, 2112, 2619, 2667, 2884, 2927]}, "(0, ζ, 0)": {"ζ = 0": [-87, -8, 0, 0, 0, 98, 150, 152, 163, 185, 199, 205, 243, 261, 297, 301, 343, 357, 429, 433, 551, 668, 675, 680, 708, 712, 743, 768, 772, 824, 921, 925, 937, 943, 1010, 1021, 1049, 1054, 1088, 1164, 1178, 1198, 1213, 1272, 1285, 1322, 1383, 1444, 1487, 1596, 1621, 1636, 1665, 1673, 2082, 2107, 2608, 2622, 2885, 2925], "ζ = 1/2*": [-40, -32, 44, 56, 97, 109, 130, 130, 142, 169, 179, 188, 246, 264, 299, 301, 343, 359, 429, 433, 553, 668, 672, 681, 709, 713, 744, 763, 771, 823, 921, 924, 934, 940, 1008, 1017, 1047, 1055, 1089, 1164, 1177, 1200, 1215, 1277, 1287, 1324, 1384, 1449, 1491, 1594, 1626, 1637, 1666, 1669, 2098, 2123, 2619, 2651, 2895, 2911], "ζ = 1": [-115, -84, 49, 55, 90, 115, 144, 150, 152, 187, 192, 204, 243, 273, 298, 301, 339, 358, 430, 430, 553, 654, 669, 681, 710, 711, 723, 743, 770, 823, 920, 927, 929, 943, 1000, 1007, 1043, 1052, 1088, 1162, 1177, 1202, 1216, 1281, 1290, 1327, 1386, 1453, 1499, 1597, 1631, 1637, 1668, 1670, 2098, 2112, 2619, 2667, 2884, 2927]}, "(0, 0, ζ)": {"ζ = 0": [-87, -58, 0, 0, 0, 98, 141, 150, 163, 185, 205, 219, 243, 269, 297, 342, 343, 357, 429, 433, 559, 659, 668, 675, 691, 712, 712, 743, 768, 824, 921, 925, 929, 943, 1010, 1018, 1050, 1054, 1090, 1164, 1180, 1198, 1214, 1273, 1285, 1322, 1384, 1444, 1487, 1596, 1622, 1636, 1665, 1673, 2107, 2127, 2608, 2646, 2885, 3062], "ζ = 1/4*": [-89, -51, 16, 47, 83, 94, 141, 150, 156, 187, 188, 219, 246, 269, 298, 319, 356, 359, 432, 433, 564, 660, 660, 673, 688, 710, 720, 740, 769, 825, 920, 926, 929, 944, 1011, 1017, 1051, 1053, 1093, 1162, 1183, 1199, 1211, 1271, 1288, 1320, 1386, 1444, 1486, 1594, 1626, 1636, 1664, 1672, 2108, 2123, 2607, 2646, 2885, 3062], "ζ = 1/2": [-91, -48, 32, 71, 87, 128, 144, 146, 149, 174, 188, 211, 252, 274, 294, 298, 361, 362, 434, 435, 571, 651, 662, 671, 684, 710, 726, 737, 770, 826, 918, 928, 928, 944, 1012, 1016, 1051, 1052, 1097, 1160, 1185, 1202, 1207, 1270, 1289, 1319, 1388, 1445, 1485, 1593, 1630, 1636, 1663, 1670, 2113, 2115, 2607, 2646, 2884, 3061]}}, "density_of_states": {"bin_width_cm-1": 200, "percent_of_modes": [16, 11, 5, 13, 8, 12, 9, 5, 7, 0, 3, 0, 0, 3, 3, 0], "percent_imaginary": 3.1}, "mean_frequency_cm-1": null, "zero_point_energy_meV_per_atom": null, "vibrational_entropy_J_per_K_mol_atoms": null, "isochoric_heat_capacity_J_per_K_mol_atoms": null}, "structure": {"cell": {"a": 7.568, "b": 5.935, "c": 8.542, "beta": 116.79}, "sites": [["C", "4i", 0.0233, 0, 0.0906], ["H", "4i", 0.3785, 0, 0.8088], ["H", "4i", 0.3305, 0, 0.5841], ["H", "4i", 0.4236, 0, 0.2555], ["O", "4i", 0.3036, 0, 0.9349], ["O", "4i", 0.4288, 0, 0.712], ["N", "4i", 0.0197, 0, 0.6731], ["N", "4i", 0.1125, 0, 0.8477], ["N", "4i", 0.1689, 0, 0.3706], ["N", "4i", 0.2014, 0, 0.2299]], "relaxed_in": "r²SCAN+rVV10", "starting_structure": "a measured one from the Crystallography Open Database"}, "ground_state": {"method": "r²SCAN+rVV10", "program": "our DFT code", "energy_above_hull_meV_per_atom": 440, "magnetic_order": "none"}, "notes_on_the_results": {"notes": ["There are imaginary modes at 6 of the 6 wavevectors that were calculated. The lowest calculated mode is 117i cm⁻¹ at q = (1, 0, 1/2). It has 63% of its kinetic energy on O and 36% on N, and moves the atoms mostly along b. O moves furthest. So the crystal would distort at 0 K, unless zero-point motion prevents it. Heat can make such a structure stable, which harmonic phonons can't show.", "The sums over the modes don't count as values, since they need every mode to be real. With every imaginary mode, which is 3.1% of all, taken as a real one of the same size, the sums over the zone give a mean frequency of 946 cm⁻¹, a zero-point energy of 175.9 meV per atom, and at 298 K an entropy of 11.2 and a heat capacity of 10.3 J/(K·mol of atoms). The lowest gap in the spectrum runs from 410 to 423 cm⁻¹.", "The remaining notes are on the crystal's structure and ground state.", "Its volume ends 12% smaller and its cell's b ends 7% shorter than in the measured structure from which it began. The calculation leaves out thermal and zero-point expansion.", "Learned potentials relaxed some other structures of this formula and put them higher, and DFT didn't calculate them, so one may still be lower."]}, "run_times": {"this_property": ["Our DFT code, r²SCAN+rVV10 single point, 161 runs: from 3 s (20 atoms, 120 k-points) to 34 s (40 atoms, 60 k-points) on 16 vCPUs, summing to 39 min.", "Our DFT code, r²SCAN DFPT permittivity and Born charges with their ground state (20 atoms, 63 k-points, further k-points of its own for the field's response): 17 s on 16 vCPUs (Intel Xeon).", "phonopy, phonon spectrum and thermal properties from given force constants (20 atoms): 13 s on 4 vCPUs (AMD EPYC).", "phonopy, phonon density of states from given force constants (20 atoms): 7 s on 4 vCPUs (AMD EPYC).", "phonopy, phonon dispersion from given force constants (20 atoms): 2 s on 4 vCPUs (AMD EPYC).", "Together these used 11 vCPU-hours."]}}